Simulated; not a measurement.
{"formula": "CuNb13O33", "space_group": "C2/m", "property": "point defect", "of": {"defect": "F on O's site", "site": ["O", "4i", 0.1959, 0, 0.5267]}, "method": {"name": "r²SCAN supercell at one k-point, searched from several starting structures in PBEsol, relaxed in VASP, given its energies by single points in our DFT code, corrected for its size, and set against HSE06's band edges", "program": "VASP 6.6.1 for the supercells' structures, with our DFT code for their energies, our DFT code for the band edges and the permittivity, and pydefect 0.10.1 for the correction", "known_error": "Twenty donors' levels were 0.15 eV from measured ones on average, but the seven deeper than 0.1 eV were 0.4 off and the worst 1.4; formation energies were 0.5 eV off for Schottky and Frenkel pairs, nearly all in halides, and a like calculation of neutral oxygen vacancies was 0.8 eV off. All those tests but the oxygen vacancies' had VASP's energies for the supercells, and not our DFT code's. The cells weren't relaxed again in our DFT code, which would usually change the energies only slightly."}, "notes": ["Only the nearest neighbours are listed, so longer bonds may be left out.", "The remaining notes are on the crystal's structure and ground state.", "r²SCAN binds monovalent Cu in oxides too weakly against divalent Cu and the metal, by about 0.1 eV for each Cu atom in our test against measurement. So it makes Cu₂O unstable against CuO and Cu, though the real one is stable.", "r²SCAN puts Cu's and Ag's filled d levels too high, so such a compound's gap is typically 0.8 to 1.5 eV too narrow, and can close."], "caution": "Some of these results are doubtful; see the notes after them.", "values": {"host_band_gap_eV": 1.97, "stable_charges": [1, 0], "further_charges_may_be_stable": true, "transition_levels": [{"charges": "+1/0", "above_valence_band_eV": 1.97, "below_conduction_band_eV": 0.0, "kind": "shallow donor"}], "formation_energy_with_fermi_level_at_valence_band_top_eV": {"+1": -1.13, "0": 0.84}, "formation_energy_with_fermi_level_in_mid_gap_eV": -0.14, "growth_for_these_energies": {"favours_the_defect": "most", "chemical_potentials_from_elements_at_0_K_eV": {"F": -3.05, "O": -1.54}, "in_equilibrium_with": ["elemental Cu", "solid CuO from the Materials Project", "solid Nb₂O₅ from the Materials Project", "solid NbO₂F from our own calculations"]}}, "structure": {"cell": {"a": 22.619, "b": 3.811, "c": 15.502, "beta": 91.55}, "sites": [["Cu", "2a", 0, 0, 0], ["Nb", "2c", 0, 0, 0.5], ["Nb", "4i", 0.0694, 0, 0.7285], ["Nb", "4i", 0.088, 0, 0.1805], ["Nb", "4i", 0.1389, 0, 0.9665], ["Nb", "4i", 0.156, 0, 0.4082], ["Nb", "4i", 0.2242, 0, 0.6384], ["Nb", "4i", 0.2927, 0, 0.8726], ["O", "2d", 0, 0.5, 0.5], ["O", "4i", 0.0125, 0, 0.2116], ["O", "4i", 0.0345, 0, 0.6198], ["O", "4i", 0.0731, 0, 0.0486], ["O", "4i", 0.0825, 0, 0.4531], ["O", "4i", 0.102, 0, 0.8649], ["O", "4i", 0.129, 0, 0.2896], ["O", "4i", 0.1526, 0, 0.6931], ["O", "4i", 0.1821, 0, 0.113], ["O", "4i", 0.1959, 0, 0.5267], ["O", "4i", 0.2235, 0, 0.9307], ["O", "4i", 0.2512, 0, 0.3624], ["O", "4i", 0.2664, 0, 0.7637], ["O", "4i", 0.3201, 0, 0.5989], ["O", "4i", 0.3456, 0, 0.0028], ["O", "4i", 0.3884, 0, 0.8336], ["O", "4i", 0.4294, 0, 0.2536]], "relaxed_in": "r²SCAN", "starting_structure": "a measured one from the Crystallography Open Database"}, "ground_state": {"method": "r²SCAN", "program": "our DFT code", "energy_above_hull_meV_per_atom": 3, "magnetic_order": "none"}, "notes_on_the_results": {"notes": ["By its imaginary polar vibration the perfect crystal would distort at 0 K, and these numbers are for the undistorted form.", "Charges from +1 to −1 were calculated, in a supercell of 141 atoms whose images lie 11.4 Å apart. There, at one mean-value k-point, away from Γ, VASP relaxed twelve defect structures with PBEsol, and then, with r²SCAN, the best at each charge that the defect held. A relaxation stops, often at its first step in the second functional, once it is predicted to gain under 4 meV more in the first or 8 meV in the second, and that gain is counted. One that runs out of steps may have up to 50 meV left. The size correction (after Kumagai and Oba) uses a static permittivity taken as 42 to over 200 by axis. In our DFT code's perturbation theory with r²SCAN a polar vibration is imaginary, at 131i cm⁻¹, so the crystal has no static permittivity of its own, and that vibration is taken as real and very soft. Of three sites it is on the one that is lowest at a charge of +1, by 0.58 and 1.45 eV in PBEsol. Its other charges were started only there, and on another site its levels may differ. Of the 17 sites that O has, only three were calculated.", "Aligned by the mean electrostatic potential, HSE06's valence-band top lies 0.67 eV below r²SCAN's, and its conduction-band bottom 0.26 eV above r²SCAN's, whose gap is 1.04 eV with the supercell's settings. Unless it is said below, a deep level stays put while those edges move, so its depth changes by that edge's shift.", "The formation energies and levels are from single points in our DFT code with r²SCAN, at the same k-point, on the structures that VASP relaxed: the perfect cell's and the defect's at a charge of +1. The elements' energies are our DFT code's too, as the chemical potentials are. The structures, the spins, the orbitals that decide which states count and the band masses are VASP's. So are r²SCAN's own gap and band edges above.", "The level (+1/0) is shallow: no deeper state of its electron was found by a search that began in PBEsol, and a hydrogen-like model with a calculated band mass of 0.83 free-electron masses binds it by under 0.01 eV.", "At a charge of +1, it has 2 Nb at 2.04 to 2.16 Å, where O had 2 Nb at 1.83 to 2.02 Å.", "These energies put the crystal 3 meV per atom above its competing phases of other formulas, which is within the functional's error, so it is taken as level with them, which narrows the chemical potentials' range or fixes them.", "At a charge of −1 the extra electrons spread widely from each of the search's usual starting structures that settled in PBEsol, whose conduction band lies too low. So four distorted starting structures were relaxed again at a k-point where that band lies 0.25 eV higher. None gave a settled structure with those electrons localised in the gap. A DX centre isn't ruled out.", "F₂ and O₂ are taken as no richer than at 1000 K and 1 bar, and all else is at 0 K. With the Fermi level less than 1.13 eV above the valence-band top its energy is below zero, so it would form until it had pushed the Fermi level back."]}, "run_times": {"this_property": ["Our DFT code, r²SCAN single point (47 atoms, 20 k-points): 11 s on 16 vCPUs (AMD EPYC).", "Our DFT code, HSE06 single point with band energies (47 atoms, 20 k-points, bands at 3 k-points): 8.5 min on 32 vCPUs (Intel Xeon).", "Our DFT code, r²SCAN single point with band energies (47 atoms, 40 k-points, bands at 4 k-points): 11 s on 16 vCPUs (AMD EPYC).", "Our DFT code, r²SCAN DFPT Γ-point phonons, permittivity and Born charges with their ground state (47 atoms, 40 k-points, further k-points of its own for the field's response): 9.4 min on 16 vCPUs (AMD EPYC).", "pydefect, finite-size charge corrections, 13 runs: 3 to 6 s each on 4 vCPUs, summing to 47 s.", "Our DFT code, r²SCAN single point, 2 runs (141 atoms, 1 k-point): 3.5 min (charged cell) and 3.5 min on 4 vCPUs (Intel Xeon).", "Its runs, timed or not, include those on the perfect crystal, and any on an element, but not those behind its hull of competing phases."]}}